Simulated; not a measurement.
{"formula": "C3H11N11O3", "space_group": "P-1", "property": "relaxed structure and formation energy", "method": {"name": "r²SCAN+rVV10", "program": "dft", "known_error": "On molecular and organic crystals with hydrogen in our tests, none with a Hubbard U, it put 14 formation energies 0.1 eV per atom below their measured enthalpies, and made volumes 5% too small, on average. Its competing phases and elements may have used any of our builds. Put on one zero, their energies agreed within 0.13 meV per atom in nine of ten, but about one magnetic run in fifty ended in another state."}, "notes": ["The hull is built from a list of measured and predicted phases of these elements, in the same method. Most of those were relaxed by a learned potential and then loosely by DFT, which in a few left the potential's cell as it was.", "The formation energy leaves out zero-point energy, which matters with so much hydrogen, and in our tests those of compounds rich in N–H bonds lay 0.06 to 0.19 eV per atom below their measured enthalpies.", "The cohesive energy is relative to free atoms, and not to free molecules.", "An organic compound can lie far above the hull and still keep, since its bonds change only over high barriers.", "The groups are judged by their atoms' distances, and leave out bonds to metals.", "A label such as C1 counts that element's sites, in the structure's order.", "The formation energy is relative to graphite, H₂ molecules, O₂ molecules and N₂ molecules.", "In a crystal of molecules, the gap in r²SCAN+rVV10 was typically 35 to 45% narrower than by G₀W₀ in our tests."], "structure": {"cell": {"a": 6.318, "b": 8.886, "c": 9.81, "alpha": 106.39, "beta": 99.76, "gamma": 102.27}, "sites": [["C", "2i", 0.0197, 0.1773, 0.1289], ["C", "2i", 0.2484, 0.4785, 0.6012], ["C", "2i", 0.3578, 0.1591, 0.665], ["H", "2i", 0.0469, 0.0683, 0.2854], ["H", "2i", -0.0166, 0.7414, 0.1381], ["H", "2i", 0.1313, 0.4421, 0.9865], ["H", "2i", 0.0955, 0.3784, 0.5614], ["H", "2i", 0.2743, 0.7865, 0.9537], ["H", "2i", 0.2851, 0.9125, 0.8422], ["H", "2i", 0.2675, 0.5431, 0.5231], ["H", "2i", 0.304, 0.2668, 0.0756], ["H", "2i", 0.256, 0.5637, 0.7077], ["H", "2i", 0.3996, 0.0353, 0.2248], ["H", "2i", 0.4204, 0.2069, 0.3484], ["O", "2i", 0.1443, 0.8322, 0.353], ["O", "2i", 0.2116, 0.8405, 0.5802], ["O", "2i", 0.4417, 0.4133, 0.6122], ["N", "2i", 0.033, 0.3281, 0.9672], ["N", "2i", 0.1225, 0.104, 0.2118], ["N", "2i", 0.1399, 0.2627, 0.0635], ["N", "2i", 0.1979, 0.8404, 0.8892], ["N", "2i", 0.2092, 0.911, 0.4868], ["N", "2i", 0.273, 0.0722, 0.5215], ["N", "2i", 0.3564, 0.1418, 0.2401], ["N", "2i", 0.3949, 0.1266, 0.7908], ["N", "2i", 0.4344, 0.324, 0.703], ["N", "2i", 0.4809, 0.6079, 0.1525], ["N", "2i", 0.4941, 0.2723, 0.8983]], "relaxed_in": "r²SCAN+rVV10", "before_relaxation": {"source": "a measured one from the Crystallography Open Database", "space_group": "P-1", "cell": {"a": 6.576, "b": 9.238, "c": 9.865, "alpha": 105.85, "beta": 100.99, "gamma": 103.37}, "sites": [["C", "2i", 0.0303, 0.1842, 0.1367], ["C", "2i", 0.2618, 0.463, 0.5996], ["C", "2i", 0.3564, 0.1503, 0.6618], ["H", "2i", 0.0609, 0.0561, 0.2583], ["H", "2i", 0.0954, 0.6678, 0.0256], ["H", "2i", 0.108, 0.3847, 0.9323], ["H", "2i", 0.1281, 0.379, 0.5689], ["H", "2i", 0.2413, 0.783, 0.928], ["H", "2i", 0.2444, 0.8757, 0.8259], ["H", "2i", 0.264, 0.517, 0.5292], ["H", "2i", 0.2725, 0.2629, 0.0696], ["H", "2i", 0.2734, 0.5358, 0.6933], ["H", "2i", 0.4206, 0.0901, 0.2843], ["H", "2i", 0.4221, 0.1926, 0.1911], ["O", "2i", 0.1271, 0.8373, 0.3456], ["O", "2i", 0.2142, 0.8407, 0.5711], ["O", "2i", 0.4429, 0.3984, 0.6108], ["N", "2i", 0.0376, 0.3353, 0.9795], ["N", "2i", 0.1311, 0.1137, 0.2169], ["N", "2i", 0.1395, 0.26, 0.0644], ["N", "2i", 0.1757, 0.826, 0.8736], ["N", "2i", 0.204, 0.9116, 0.4804], ["N", "2i", 0.2696, 0.0674, 0.5162], ["N", "2i", 0.3531, 0.1348, 0.2328], ["N", "2i", 0.3891, 0.1172, 0.7865], ["N", "2i", 0.4333, 0.3097, 0.7006], ["N", "2i", 0.4837, 0.6239, 0.1538], ["N", "2i", 0.4879, 0.26, 0.8969]]}}, "values": {"formation_energy_eV_per_atom": -0.046, "energy_above_hull_meV_per_atom": 435, "cohesive_energy_eV_per_atom": 3.98, "band_gap_eV": 3.37, "gap_is_direct": false, "least_direct_gap_eV": 3.46, "density_g_per_cm3": 1.65, "volume_Å3_per_atom": 8.94, "magnetic_order": "none", "covalent_groups_of_non_metals_per_formula_unit": {"CH8N5": 1, "C2H3N6O3": 1}, "dimensions_of_bonding": 0, "is_polar": false, "nearest_neighbours_Å": {"H–N": 1.01, "C–H": 1.09, "O–N": 1.25, "N–N": 1.29, "C–N": 1.32}, "neighbours": {"C1 and C3": "3 N at 1.32 to 1.36 Å", "C2": "3 H at 1.09 Å and 1 O at 1.46 Å", "H1": "1 N at 1.02 Å, facing 1 O at 2.40 Å (N–H···O 134°)", "H2": "1 N at 1.02 Å, facing 1 O at 2.02 Å (N–H···O 152°)", "H3 and H8": "1 N at 1.01 to 1.02 Å, facing 1 N at 2.28 to 2.40 Å (N–H···N 125 to 135°)", "H4, H7 and H9": "1 C at 1.09 Å", "H5, H6 and H10": "1 N at 1.01 to 1.02 Å, facing 1 N at 2.11 to 2.13 Å (N–H···N 156 to 165°)", "H11": "1 N at 1.02 Å, facing 1 N at 2.53 Å (N–H···N 115°)", "O1 and O2": "1 N at 1.25 Å", "O3": "1 N at 1.35 Å and 1 C at 1.46 Å (N–O–C 110°)", "N1 and N7": "2 H at 1.02 Å (106 to 109° apart) and 1 N at 1.39 to 1.40 Å", "N2 and N3": "1 H at 1.01 to 1.02 Å, 1 C at 1.33 to 1.34 Å and 1 N at 1.39 to 1.40 Å (C–N–N 117 to 119°)", "N4": "2 H at 1.01 Å (122° apart) and 1 C at 1.32 Å", "N5": "2 O at 1.25 Å and 1 N at 1.33 Å", "N6 and N8": "1 N at 1.33 to 1.36 Å and 1 C at 1.34 to 1.35 Å (N–N–C 106 to 117°)", "N9": "1 N at 1.33 Å, 1 O at 1.35 Å and 1 C at 1.36 Å", "N10 and N11": "2 N at 1.29 to 1.36 Å (105 to 112° apart)"}, "lowest_mixture_of_other_formulas": [{"formula": "NH4CH2O2N", "space_group": "Ibam", "share_of_atoms": 0.589, "formation_energy_eV_per_atom": -0.731, "structure_is_from": "the Materials Project"}, {"formula": "N2", "space_group": "P4_2/mnm", "share_of_atoms": 0.214, "formation_energy_eV_per_atom": -0.047, "structure_is_from": "the Materials Project"}, {"formula": "C3H6N6", "space_group": "P2_1/c", "share_of_atoms": 0.179, "formation_energy_eV_per_atom": -0.23}, {"formula": "C", "share_of_atoms": 0.018}], "energy_above_that_mixture_meV_per_atom": 435}, "measured": ["The calculation began from the structure of COD 7053222 (Joo et al., New Journal of Chemistry, 2013, doi:10.1039/c3nj41117f).", "Measured: volume 9.64 Å³/atom (296 K, diffraction)."], "notes_on_the_results": {"notes": ["DFT reaches this structure both by itself and after a learned potential has taken the relaxation's first steps. No distortion of lower symmetry was looked for, except any that an order of spins or orbitals brings, so the crystal may be unstable against one.", "Its volume ends 7% smaller than in the measured structure from which it began. The calculation leaves out thermal and zero-point expansion.", "The strongest bonds, judged by their lengths, form separate CH₈N₅ and C₂H₃O₃N₆ groups, and the shortest contact between those is H–O at 2.02 Å. Between atoms other than H it is O–N at 2.93 Å.", "No moments survive from a start with parallel spins.", "The band gap is indirect, from Γ to the zone-boundary point k = (0.5, 0, 0). The least direct gap lies at Γ. Here k is in the reciprocal axes of the conventional cell."]}, "run_times": {"relaxation_and_ground_state": ["The learned potential PET-MAD, first guess at the structure, which DFT may not use (56 atoms): 78 s on 4 vCPUs (AMD EPYC).", "r²SCAN+rVV10 single point, 2 runs (56 atoms, 24 k-points, spin-polarised): 8 to 35 s each on 16 vCPUs.", "r²SCAN+rVV10 relaxation, 4 runs (56 atoms): from 11 s (12 k-points, 10 steps) to 37 s (24 k-points, 18 steps) on 16 vCPUs (AMD EPYC), summing to 91 s.", "r²SCAN+rVV10 single point with band energies, 2 runs (56 atoms, 24 k-points): 11 s (bands at 22 k-points) and 29 s (bands at 68 k-points) on 16 vCPUs.", "Together these used 52 vCPU-minutes."]}}